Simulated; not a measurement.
{"formula": "Ru2MnGa", "space_group": "Fm-3m", "property": "an error bar on a formation energy", "method": {"name": "BEEF-vdW's ensemble, starting from the crystal as relaxed in r²SCAN", "program": "VASP 6.6.1", "settings": {"compare": "elements"}, "run_in": "BEEF-vdW", "as_run": ["Energies in BEEF-vdW, by VASP. Each spread is one standard deviation over its ensemble of functionals, with the structures and densities held.", "The crystal was relaxed again in BEEF-vdW, from its ground state's magnetic order, and its volume grew by 2.8%."], "by_quantity": ["formation energy: BEEF-vdW, with its ensemble's spread"], "in_general": "The crystal, its elements and competing phases are relaxed in BEEF-vdW, which has an ensemble of variants (Wellendorff et al., 2012). All variants are GGAs with the same dispersion, so their spread misses shared errors. Of our 124 nonmagnetic compounds, 65% had a measured enthalpy within one spread. BEEF-vdW's formation enthalpies averaged 0.18 eV per atom too shallow for insulators, 0.12 for carbides, nitrides and borides, and about right for intermetallics. VASP gives the energies, their parts, forces and stresses, and ASE makes the ensemble's members from the parts. Our own scripts step the structures to their minima, take differences between phases, and work out the members' spread and shares."}, "notes": ["Energies in BEEF-vdW, by VASP. Each spread is one standard deviation over its ensemble of functionals, with the structures and densities held.", "It wasn't set against any competing phase.", "All the ensemble's functionals are GGAs, so its spread leaves out what a U or exact exchange would do to d or f electrons with moments. Our 124 test compounds had no moments."], "structure": {"cell": {"a": 5.958}, "sites": [["Ru", "8c", 0.25, 0.25, 0.25], ["Mn", "4a", 0, 0, 0], ["Ga", "4b", 0.5, 0.5, 0.5]], "relaxed_in": "r²SCAN", "starting_structure": "a calculated one from the Materials Cloud three-dimensional crystals database, as copied in the data set Massive Atomic Diversity"}, "values": {"formation_energy_in_BEEF-vdW_in_eV_per_atom": -0.273, "spread_of_the_formation_energy_over_BEEF-vdW's_ensemble_in_eV_per_atom": 0.079}, "notes_on_the_results": {"notes": ["The crystal was relaxed again in BEEF-vdW, from its ground state's magnetic order, and its volume grew by 2.8%.", "Formation energy: −0.273 eV per atom, with a spread of 0.079, from hcp Ru (space group P6_3/mmc), α-Mn (space group I-43m, taken as ferrimagnetic, unlike the real metal) and α-Ga (space group Cmce)."], "on_the_method": {"uncertainty_of_the_calculation": {"formation energy": "0.08 eV per atom"}}}, "run_times": {"this_calculation": ["VASP, BEEF-vdW single point, 2 runs (8 atoms, spin-polarised): 49 s (49 k-points, light settings) and 4.5 min (500 k-points) on 16 vCPUs (AMD EPYC).", "The learned potential PET-OMat, finite-difference Hessian to precondition DFT's relaxation (8 atoms): 11 s on 4 vCPUs (AMD EPYC).", "VASP, BEEF-vdW relaxation (8 atoms, 196 k-points, spin-polarised, 3 steps): 5.7 min on 16 vCPUs (AMD EPYC).", "VASP, BEEF-vdW single point with its error ensemble, 3 runs: from 26 s (2 atoms, 4,719 k-points) to 5.4 min (8 atoms, 500 k-points, spin-polarised) on 16 vCPUs, summing to 8.4 min.", "VASP, BEEF-vdW single point with its error ensemble (29 atoms, 6×6×6 k-mesh, spin-polarised): 30 min on 32 vCPUs (AMD EPYC).", "Together these used 21 vCPU-hours."]}}